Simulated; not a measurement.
{"formula": "Sr4BiSbO", "space_group": "I4mm", "property": "Seebeck coefficient against doping and temperature", "of": {"carriers": "electrons"}, "method": {"name": "Boltzmann equation at a constant relaxation time, on HSE06's bands with spin–orbit coupling, as our own script fitted them to its levels and r²SCAN's", "program": "The DFT code and BoltzTraP2 26.3.1", "known_error": "In our tests on 16 doped crystals with gaps under 1 eV in r²SCAN, it missed 66 measured coefficients by 20 μV/K in the median, and nine in ten by under 70. Our checks add no k-points between the lines that a note describes, so a value can occasionally be off by several times what they show, above all where many bands cross near an edge, as in a supercell."}, "notes": ["Each mass is that of one parabolic band with as many electrons and the same conductivity or Seebeck coefficient.", "The values without an axis are for grains of all orientations side by side.", "While one sign of carrier conducts, the coefficient depends on how the relaxation time changes with energy, and not on its length. The second set of values has scattering in proportion to the density of states, which in doped crystals missed measurements by more, nearly always falling short, and sometimes had the wrong sign.", "Doping only moves the Fermi level in the static crystal's bands, which is crude at 10²¹ per cm³. Phonon drag and polarons are left out, and whether the crystal can be so doped or so heated isn't calculated.", "The remaining notes are on the crystal's structure and ground state.", "Without spin–orbit coupling, the gap in r²SCAN+rVV10 of a compound of Pb, Bi or Po can be far wider than the real one, as it is in PbTe and Bi₂Te₃.", "With spin–orbit coupling a gap in r²SCAN+rVV10 is usually too narrow, so it needn't be nearer the real one than the gap without."], "caution": "Some of these results are doubtful; see the notes after them.", "structure": {"cell": {"a": 4.967, "c": 17.503}, "sites": [["Sr", "2a", 0, 0, 0], ["Sr", "2a", 0, 0, 0.3391], ["Sr", "4b", 0, 0.5, 0.1612], ["Bi", "2a", 0, 0, 0.8021], ["Sb", "2a", 0, 0, 0.5263], ["O", "2a", 0, 0, 0.1493]], "relaxed_in": "r²SCAN+rVV10", "starting_structure": "a calculated one, made by putting other elements into a structure from the Materials Project or the Crystallography Open Database and relaxing it with the learned potential PET-OMat"}, "values": {"net_doping_per_cm3": [1e+18, 1e+19, 1e+20, 1e+21], "seebeck_coefficient_microvolt_per_K": {"300 K": [-335, -156, -52, null], "600 K": [-437, -247, -105, null], "900 K": [-507, -315, -155, null]}, "seebeck_coefficient_with_scattering_by_density_of_states_microvolt_per_K": {"300 K": [-281, -106, -16, null], "600 K": [-370, -180, -40, null], "900 K": [-426, -233, -69, null]}, "seebeck_coefficient_by_axis_microvolt_per_K": {"a": {"300 K": [-334, -154, -51, null], "600 K": [-436, -246, -105, null], "900 K": [-507, -315, -156, null]}, "c": {"300 K": [-345, -165, -54, null], "600 K": [-448, -256, -104, null], "900 K": [-512, -319, -150, null]}}, "conductivity_over_relaxation_time_1e18_per_ohm_m_s": {"300 K": [0.11, 1.0, 8.0, null], "600 K": [0.095, 0.92, 7.7, null], "900 K": [0.084, 0.82, 7.2, null]}, "conductivity_over_relaxation_time_by_axis_1e18_per_ohm_m_s": {"a": {"300 K": [0.15, 1.4, 10, null], "600 K": [0.13, 1.2, 10, null], "900 K": [0.11, 1.1, 9.5, null]}, "c": {"300 K": [0.032, 0.32, 2.9, null], "600 K": [0.031, 0.31, 2.7, null], "900 K": [0.028, 0.28, 2.5, null]}}, "undoped_seebeck_coefficient_microvolt_per_K": {"600 K": -145, "900 K": -122}, "undoped_seebeck_coefficient_with_scattering_by_density_of_states_microvolt_per_K": {"600 K": -477, "900 K": -353}, "undoped_seebeck_coefficient_by_axis_microvolt_per_K": {"a": {"600 K": -117, "900 K": -107}, "c": {"600 K": -439, "900 K": -256}}, "undoped_conductivity_over_relaxation_time_1e18_per_ohm_m_s": {"600 K": 6.5e-05, "900 K": 0.0044}, "undoped_conductivity_over_relaxation_time_by_axis_1e18_per_ohm_m_s": {"a": {"600 K": 8.9e-05, "900 K": 0.0059}, "c": {"600 K": 1.7e-05, "900 K": 0.0013}}, "undoped_carriers_of_each_sign_per_cm3": {"600 K": 390000000000000.0, "900 K": 3.1e+16}, "fermi_level_above_the_conduction_band_bottom_eV": {"300 K": [-0.03, 0.04, 0.22, null], "600 K": [-0.13, 0.0, 0.2, null], "900 K": [-0.26, -0.07, 0.16, null]}, "conductivity_mass_in_electron_masses": {"300 K": [0.26, 0.27, 0.35, null], "600 K": [0.3, 0.31, 0.37, null], "900 K": [0.34, 0.34, 0.39, null]}, "seebeck_mass_in_electron_masses": {"300 K": [0.29, 0.3, 0.37, null], "600 K": [0.32, 0.33, 0.41, null], "900 K": [0.37, 0.38, 0.46, null]}, "highest_power_factor_over_relaxation_time_1e10_W_per_m_K2_s": {"300 K": 3.0, "600 K": 13, "900 K": 26}, "doping_at_that_power_factor_per_cm3": {"300 K": 6e+20, "600 K": 7e+20, "900 K": 8e+20}, "seebeck_coefficient_at_that_power_factor_microvolt_per_K": {"300 K": -30, "600 K": -59, "900 K": -83}, "with_a_coefficient_of_at_least_100_microvolt_per_K": {"highest_power_factor_over_relaxation_time_1e10_W_per_m_K2_s": {"300 K": 2.5, "600 K": 8.6, "900 K": 24}, "doping_at_that_power_factor_per_cm3": {"300 K": 2e+19, "600 K": 1e+20, "900 K": 4e+20}, "seebeck_coefficient_at_that_power_factor_microvolt_per_K": {"300 K": -129, "600 K": -101, "900 K": -101}}, "gap_of_these_bands_eV": 1.11}, "ground_state": {"method": "r²SCAN+rVV10", "program": "dft", "energy_above_hull_meV_per_atom": 0, "magnetic_order": "none"}, "notes_on_the_results": {"notes": ["The bands are r²SCAN's, corrected by a fit to HSE06's own levels at 47 k-points. Near the edges the fit misses a point that is left out of it by about 4 meV, on average.", "The bands have a gap of 1.11 eV, against a gap of 0.96 eV in r²SCAN with spin–orbit coupling.", "Within 0.3 eV of their bottom, the conduction bands have minima at the zone-boundary point k = (0, 0, 1) (one valley). Here k is in the reciprocal axes of the conventional cell. Valleys with a barrier of under 15 meV between them count as one. Where two bands cross, the interpolation can make the crossing look like a valley.", "The sums count the calculated bands' states within 1.2 eV of the band edges, with BoltzTraP2's limit on the Fermi function's argument (fd._FD_XMAX) set to 60. For the second set, our script finds the mean squared velocity at each energy in bins of 0.005 meV, on up to eight randomly shifted k-meshes.", "BoltzTraP2 interpolated the bands from 204 k-points that symmetry leaves distinct, and misses further points near the edges by about 1 meV. The crystal's lattice planes lie up to 8.8 Å apart, so each k-point near a band edge was put on a line of 12 across the zone, at right angles to those planes. As a check, the sums were repeated with lines of half as many, and with a Fourier series that is smoother from one line to the next, each time with other random shifts. That changes the given tables of Seebeck coefficients and conductivities by 2% or less, with a coefficient's size taken as at least 86 μV/K and at most 500.", "The undoped values hang on the gap, and the coefficient above all on the assumption that electrons and holes have the same relaxation time. At 600 and 900 K they hold only for a perfect crystal, since a real one's defects can outnumber so few carriers. At 300 K so few carriers cross the gap that they aren't given.", "A null Seebeck coefficient at one doping is where the Fermi level would lie over 0.5 eV beyond the gap, which wasn't calculated.", "The highest power factor is sought among the dopings of 10¹⁷ to 10²¹ per cm³ that give the coefficient the carriers' own sign, and leave the Fermi level within 0.5 eV of the gap. At 300, 600 and 900 K it is still rising at one of those limits. At 300, 600 and 900 K its coefficient is under 100 μV/K in size, so the carriers' own conduction of heat would leave a poor thermoelectric."]}, "run_times": {"this_property": ["r²SCAN single point, 2 runs (7 atoms): 8 s (75 k-points) and 18 s (243 k-points) on 4 vCPUs (AMD EPYC).", "r²SCAN single point with band energies, 4 runs (7 atoms, 75 k-points): from 7 s (bands at 6 k-points) to 19 s (bands at 50 k-points) on 4 vCPUs, summing to 55 s.", "r²SCAN+SOC single point with band energies, 3 runs (7 atoms, 75 k-points): from 12 s (bands at 30 k-points) to 28 s (bands at 43 k-points) on 16 vCPUs (Intel Xeon), summing to 61 s.", "r²SCAN+SOC single point with band energies, 2 runs (7 atoms, 75 k-points): 25 s (bands at 3 k-points) and 39 s (bands at 6 k-points) on 4 vCPUs (Intel Xeon).", "Gaussian-process model of a hybrid's correction to the bands, 3 runs: 1 to 2 s each on 4 vCPUs (AMD EPYC), summing to 4 s.", "HSE06+SOC single point with band energies, 2 runs (7 atoms, 25 k-points, light settings): 1.7 min (bands at 18 k-points) and 5.8 min (bands at 23 k-points) on 16 vCPUs (Intel Xeon).", "r²SCAN+SOC single point with band energies (7 atoms, 75 k-points, bands at 114 k-points): 1.8 min on 16 vCPUs (Intel Xeon).", "BoltzTraP2, band interpolation and Boltzmann transport, 3 runs (7 atoms, 18 bands): from 20 s to 37 s (both of those: 204 irreducible k-points) on 4 vCPUs (Intel Xeon), summing to 89 s.", "BoltzTraP2, band interpolation and search for valleys (7 atoms, 18 bands, 96 irreducible k-points): 8 s on 4 vCPUs (Intel Xeon).", "Together these used 3.0 vCPU-hours."]}}